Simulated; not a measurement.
{"material": "amorphous SiO₂/largely crystalline HfO₂ with an oxide layer of 75% Be and 25% Ti", "family": "dipole layers between amorphous silica and largely crystalline hafnia", "design": {"dopant": "Ti", "codopant": "Be", "share": 75}, "added_cations_1e14_per_cm2": {"Be": 5.44, "Ti": 1.81}, "method": "Learned potentials made this structure. NEP89 quenched the two films, and PET-MAD relaxed them, and then, with every mass set to 25 u, melted the middle of the stack at 5000 K, held it at 3200 K for 4.5 ps, cooled it to 1400 K in 9 ps and then to 100 K, and relaxed it. r²SCAN at 500 eV (PAW, Γ point, dipole correction) then relaxed it for up to 12 steps, towards 0.12 eV/Å. Atoms tagged 0 stayed where the potentials put them, and those tagged 2 moved as one body. The undoped stacks' and crystalline oxides' values were calculated beforehand in the DFT code, with the same PAW files. A threshold shift is the vacuum step of a blank, which is the same stack with a layer of HfO₂, less this stack's.", "check_against_measurements": "This method missed its check: for six elements, differences between mean shifts were 0.32 V off, where 0.25 was allowed and predicting no change gives 0.44. That supports a large change's direction, and not its size. The other quantities are unchecked. No measured shift was compared for Be. Measured with Ti alone, in other stacks: about +0.25 V for 1 nm of its oxide (Maeng et al., Applied Physics Letters 96, 082905, 2010).", "limits": "There is no silicon channel, gate metal or fixed charge, and the layer was put at the interface by hand. The potentials have no explicit long-range electrostatics. PET-MAD's energies favour large dipoles more than r²SCAN's do, so it probably exaggerates differences between layers. The slab's free faces can set its gap. The melt's height is fixed by an assumed volume for each oxide, which the added thickness mostly repeats.", "note": "This is one small glass. Its step scatters from glass to glass by 0.6 to 1.2 V, depending on the layer, so only the mean of many is a prediction. A state's shares are as the DFT code divides it among the atoms, and another division would give other shares.", "zero_of_the_shifts": "The blank only adds HfO₂ to HfO₂, which should shift nothing, yet its vacuum step lies 0.26 ± 0.05 V from that of the stack with no layer, for an unknown cause. So the zero of these shifts is unsure by about that much, and those from the blank were mostly more negative than the measured ones.", "threshold_shift_of_all_cells_V": {"mean": 0.125, "standard_error": 0.074, "cells": 128, "mean_from_the_stack_with_no_layer": 0.389}, "r2SCAN": {"vacuum_step_hafnia_less_silica_eV": -1.069, "slab_gap_eV": 3.682, "highest_filled_state_shares": {"Si": 0.0, "O": 0.95, "Hf": 0.05, "Be": 0.0, "Ti": 0.0}, "lowest_empty_state_shares": {"Si": 0.02, "O": 0.21, "Hf": 0.02, "Be": 0.0, "Ti": 0.75}, "threshold_shift_V": -0.198, "largest_force_left_eV_per_angstrom": 0.051, "dopants": {"Be": {"effective_coordination_number": 3.05, "oxygen_bond_angstrom": 1.559, "share_of_its_oxygens_on_Si": 0.25, "share_of_its_oxygens_on_Hf": 0.75}, "Ti": {"effective_coordination_number": 4.71, "oxygen_bond_angstrom": 1.888, "share_of_its_oxygens_on_Si": 0.36, "share_of_its_oxygens_on_Hf": 0.73}}, "Si_O_Si_bridges": 43, "oxygens_on_one_Si": 10, "O_O_bonds": 0}, "structure_from_the_learned_potentials": {"cell_angstrom": [10.5, 10.5, 28.0], "elements": "Si O Si O O O O O O Si O O Si O O O Si O O O Si O O O Si O O O O O Si O Si Si Si Si Si Si O O O O O Si Si O O O Si O O Si O Si Si O O Si O Si O O O O Si O O O O O Si O O O O Hf O O O O Hf O O Hf O Hf Hf O O O O O Hf O Hf O Hf O Hf Hf Hf O Hf O Hf O Hf O Hf O O Hf O O Hf O Hf O O O O O O Hf Hf Hf Hf O O O O Hf O O O O O O O O O Hf O O O O O Be Ti O Be O Be Be O Be Be Ti O O O O", "tags": "110101100111101110000000111110101111000111001001001010011001101110010001122221121222121211112112111212122211222112112211121112211222222211112212111111111111111111", "positions_angstrom": [[9.834, 5.577, 10.855], [6.47, 2.02, 12.61], [9.562, 9.841, 6.607], [10.402, 9.884, 12.152], [8.583, 8.67, 5.999], [9.595, 3.974, 10.55], [0.312, 2.579, 12.38], [3.155, 3.699, 8.162], [9.185, 4.072, 5.902], [2.388, 5.617, 11.378], [3.146, 9.63, 12.569], [5.216, 8.083, 12.479], [8.194, 7.899, 9.642], [2.905, 9.26, 7.895], [3.578, 8.492, 10.233], [6.229, 3.49, 10.39], [2.597, 9.56, 9.458], [1.441, 1.63, 7.598], [7.373, 2.01, 6.082], [2.531, 6.176, 7.612], [7.741, 3.559, 6.533], [5.068, 5.57, 7.892], [2.299, 7.861, 5.672], [6.284, 1.317, 8.353], [3.77, 8.354, 11.816], [1.389, 3.027, 9.918], [9.057, 9.233, 9.931], [4.127, 2.626, 11.51], [10.194, 1.161, 10.253], [8.574, 0.166, 7.624], [6.794, 8.328, 12.331], [7.752, 3.458, 8.189], [10.314, 9.6, 13.754], [6.977, 2.486, 9.319], [5.564, 3.278, 11.918], [6.671, 0.758, 11.581], [7.122, 0.737, 7.097], [2.515, 6.272, 5.995], [0.587, 4.054, 7.618], [2.844, 0.552, 10.066], [5.227, 0.216, 11.146], [3.389, 5.506, 10.076], [2.121, 0.061, 5.694], [1.067, 1.28, 6.029], [9.018, 6.777, 13.699], [4.037, 5.784, 5.518], [10.129, 0.573, 5.695], [1.057, 9.307, 9.857], [3.575, 5.255, 8.446], [0.416, 9.106, 7.119], [9.055, 6.521, 9.766], [7.108, 8.424, 6.698], [9.311, 5.916, 12.346], [5.492, 5.781, 6.332], [1.964, 9.177, 6.569], [7.105, 7.888, 10.835], [2.984, 6.965, 12.323], [1.657, 3.068, 8.334], [7.347, 8.009, 8.258], [0.069, 2.658, 10.8], [2.274, 4.472, 12.481], [6.373, 9.893, 6.539], [4.036, 3.356, 15.247], [0.918, 5.976, 10.79], [10.303, 10.059, 10.56], [0.985, 2.749, 5.32], [1.237, 5.369, 5.446], [7.606, 1.362, 10.405], [6.233, 7.219, 6.066], [6.572, 4.59, 6.006], [0.334, 4.105, 6.017], [9.083, 5.852, 14.987], [7.177, 9.402, 15.908], [2.379, 8.192, 20.86], [0.616, 3.258, 22.675], [4.128, 7.078, 21.146], [5.873, 5.672, 20.661], [0.855, 9.544, 18.625], [4.025, 6.929, 18.952], [7.632, 0.452, 22.612], [5.99, 0.373, 18.592], [4.124, 3.262, 22.673], [0.622, 0.45, 22.617], [4.121, 1.827, 21.148], [5.338, 4.431, 12.981], [0.628, 7.075, 21.153], [7.766, 2.722, 17.123], [7.619, 3.261, 22.671], [3.441, 5.644, 14.623], [9.156, 0.062, 14.379], [0.851, 6.937, 19.007], [3.912, 4.442, 18.287], [9.37, 4.411, 22.248], [5.004, 0.279, 14.501], [5.675, 5.652, 18.512], [2.366, 0.415, 20.663], [9.514, 10.464, 18.578], [2.715, 1.438, 13.442], [3.104, 10.178, 14.68], [2.369, 4.41, 22.248], [2.341, 0.438, 18.463], [5.871, 2.943, 20.853], [1.586, 3.038, 13.785], [4.12, 5.702, 22.614], [0.617, 1.825, 21.146], [4.134, 8.51, 22.675], [7.354, 8.209, 17.505], [9.407, 8.521, 17.616], [5.872, 4.412, 22.242], [7.627, 8.511, 22.673], [5.878, 8.195, 20.851], [3.982, 7.924, 16.959], [5.942, 1.496, 16.896], [9.37, 5.671, 20.667], [6.934, 0.352, 14.694], [4.169, 1.39, 18.954], [9.38, 9.663, 22.244], [9.381, 8.193, 20.859], [5.363, 9.125, 17.96], [9.499, 1.229, 17.01], [7.64, 9.695, 18.863], [0.632, 8.508, 22.68], [7.345, 6.779, 18.961], [4.351, 2.884, 17.088], [0.567, 2.802, 17.114], [7.623, 1.827, 21.142], [5.88, 9.66, 22.243], [7.666, 1.737, 18.941], [5.732, 6.854, 16.852], [5.875, 0.418, 20.661], [7.618, 5.704, 22.62], [7.627, 7.078, 21.147], [4.124, 0.452, 22.616], [2.369, 2.939, 20.863], [9.376, 0.418, 20.656], [2.364, 5.667, 20.665], [1.238, 4.282, 18.287], [7.192, 9.981, 12.555], [1.071, 4.55, 15.472], [6.29, 4.021, 17.464], [0.622, 5.7, 22.625], [2.379, 9.661, 22.248], [2.464, 1.942, 17.038], [9.37, 2.945, 20.854], [2.471, 6.483, 16.896], [3.048, 9.806, 16.872], [9.357, 3.956, 16.847], [3.448, 6.969, 13.963], [3.587, 0.936, 11.674], [0.64, 1.582, 18.919], [9.966, 4.896, 15.718], [7.93, 2.034, 15.245], [4.382, 4.467, 14.214], [2.305, 5.512, 15.677], [3.636, 8.185, 14.891], [9.478, 1.344, 15.258], [0.25, 8.126, 18.271], [2.232, 5.668, 18.65], [10.053, 8.002, 13.874], [7.557, 7.508, 13.466], [1.148, 9.882, 14.574], [0.322, 2.173, 15.129]]}, "structure_after_r2SCAN": {"cell_angstrom": [10.5, 10.5, 28.0], "elements": "Si O Si O O O O O O Si O O Si O O O Si O O O Si O O O Si O O O O O Si O Si Si Si Si Si Si O O O O O Si Si O O O Si O O Si O Si Si O O Si O Si O O O O Si O O O O O Si O O O O Hf O O O O Hf O O Hf O Hf Hf O O O O O Hf O Hf O Hf O Hf Hf Hf O Hf O Hf O Hf O Hf O O Hf O O Hf O Hf O O O O O O Hf Hf Hf Hf O O O O Hf O O O O O O O O O Hf O O O O O Be Ti O Be O Be Be O Be Be Ti O O O O", "tags": "110101100111101110000000111110101111000111001001001010011001101110010001122221121222121211112112111212122211222112112211121112211222222211112212111111111111111111", "positions_angstrom": [[9.822, 5.512, 10.73], [6.537, 1.89, 12.545], [9.562, 9.841, 6.607], [10.503, 9.992, 12.066], [8.583, 8.67, 5.999], [9.57, 3.92, 10.4], [0.273, 2.59, 12.286], [3.155, 3.699, 8.162], [9.185, 4.072, 5.902], [2.381, 5.582, 11.307], [3.135, 9.564, 12.436], [5.202, 7.976, 12.367], [8.221, 7.851, 9.609], [2.905, 9.26, 7.895], [3.578, 8.429, 10.139], [6.301, 3.446, 10.378], [2.594, 9.537, 9.44], [1.441, 1.63, 7.598], [7.373, 2.01, 6.082], [2.531, 6.176, 7.612], [7.741, 3.559, 6.533], [5.068, 5.57, 7.892], [2.299, 7.861, 5.672], [6.284, 1.317, 8.353], [3.768, 8.286, 11.712], [1.416, 3.02, 9.914], [9.052, 9.196, 9.946], [4.208, 2.574, 11.513], [10.209, 1.145, 10.11], [8.574, 0.166, 7.624], [6.786, 8.216, 12.268], [7.752, 3.458, 8.189], [10.311, 9.564, 13.619], [7.024, 2.454, 9.304], [5.662, 3.192, 11.888], [6.712, 0.638, 11.483], [7.122, 0.737, 7.097], [2.515, 6.272, 5.995], [0.587, 4.054, 7.618], [2.856, 0.529, 10.022], [5.266, 0.142, 11.026], [3.421, 5.507, 10.054], [2.121, 0.061, 5.694], [1.067, 1.28, 6.029], [9.001, 6.709, 13.547], [4.037, 5.784, 5.518], [10.129, 0.573, 5.695], [1.053, 9.268, 9.797], [3.575, 5.255, 8.446], [0.416, 9.106, 7.119], [9.106, 6.486, 9.632], [7.108, 8.424, 6.698], [9.25, 5.816, 12.21], [5.492, 5.781, 6.332], [1.964, 9.177, 6.569], [7.146, 7.732, 10.798], [2.951, 6.925, 12.231], [1.657, 3.068, 8.334], [7.347, 8.009, 8.258], [0.052, 2.627, 10.71], [2.34, 4.42, 12.383], [6.373, 9.893, 6.539], [4.029, 3.233, 14.982], [0.908, 5.898, 10.721], [10.317, 10.059, 10.484], [0.985, 2.749, 5.32], [1.237, 5.369, 5.446], [7.663, 1.304, 10.351], [6.233, 7.219, 6.066], [6.572, 4.59, 6.006], [0.334, 4.105, 6.017], [9.182, 5.845, 14.87], [7.17, 9.364, 15.678], [2.493, 8.067, 20.526], [0.73, 3.133, 22.341], [4.242, 6.953, 20.813], [5.987, 5.546, 20.327], [0.961, 9.423, 18.288], [4.133, 6.797, 18.64], [7.746, 0.326, 22.278], [6.113, 0.231, 18.258], [4.238, 3.137, 22.339], [0.736, 0.324, 22.284], [4.235, 1.702, 20.814], [5.515, 4.371, 12.928], [0.742, 6.95, 20.819], [7.884, 2.671, 16.86], [7.733, 3.136, 22.337], [3.574, 5.587, 14.466], [9.138, 0.013, 14.217], [0.932, 6.822, 18.688], [3.995, 4.338, 17.948], [9.484, 4.286, 21.914], [4.981, 0.211, 14.215], [5.78, 5.537, 18.196], [2.48, 0.29, 20.329], [9.615, 10.327, 18.261], [2.672, 1.323, 13.286], [3.092, 10.108, 14.532], [2.483, 4.285, 21.914], [2.444, 0.317, 18.175], [5.985, 2.818, 20.519], [1.638, 2.98, 13.628], [4.234, 5.577, 22.28], [0.731, 1.7, 20.812], [4.248, 8.385, 22.341], [7.484, 8.066, 17.169], [9.522, 8.394, 17.26], [5.986, 4.287, 21.908], [7.741, 8.386, 22.339], [5.992, 8.07, 20.518], [4.105, 7.802, 16.686], [6.065, 1.358, 16.521], [9.484, 5.546, 20.333], [6.89, 0.405, 14.578], [4.298, 1.291, 18.608], [9.494, 9.538, 21.91], [9.495, 8.068, 20.526], [5.471, 8.97, 17.71], [9.538, 1.151, 16.754], [7.758, 9.554, 18.536], [0.746, 8.383, 22.346], [7.456, 6.646, 18.63], [4.438, 2.761, 16.807], [0.648, 2.682, 16.885], [7.737, 1.702, 20.808], [5.994, 9.535, 21.909], [7.734, 1.616, 18.637], [5.841, 6.722, 16.534], [5.989, 0.293, 20.327], [7.732, 5.578, 22.286], [7.741, 6.953, 20.813], [4.238, 0.326, 22.282], [2.483, 2.814, 20.529], [9.49, 0.293, 20.323], [2.478, 5.542, 20.331], [1.361, 4.147, 18.03], [7.205, 9.851, 12.442], [1.15, 4.49, 15.238], [6.344, 3.887, 17.17], [0.736, 5.575, 22.291], [2.493, 9.535, 21.914], [2.544, 1.794, 16.724], [9.484, 2.82, 20.521], [2.523, 6.424, 16.632], [3.179, 9.684, 16.654], [9.468, 3.896, 16.657], [3.544, 6.898, 13.788], [3.637, 0.879, 11.617], [0.732, 1.451, 18.62], [10.077, 4.852, 15.546], [8.027, 2.082, 14.98], [4.469, 4.397, 14.057], [2.379, 5.444, 15.442], [3.696, 8.125, 14.675], [9.501, 1.311, 15.017], [0.369, 8.007, 17.914], [2.326, 5.563, 18.346], [9.992, 7.976, 13.563], [7.496, 7.361, 13.417], [1.134, 9.744, 14.497], [0.363, 2.097, 14.921]]}, "run_times": ["melt and quench of 2 cells with the learned potential PET-MAD, 64 runs (162 atoms): 3,351 to 7,059 s each on 4 vCPUs (AMD EPYC).", "r²SCAN relaxation, 128 runs (162 atoms): 124 to 1,234 s each on 16 vCPUs (AMD EPYC, Intel Xeon).", "HSE06 single point, 4 runs (162 atoms): 381 to 1,154 s each on 16 vCPUs (AMD EPYC, Intel Xeon)."]}